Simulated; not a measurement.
{"material": "amorphous Ti₀.₇Hf₀.₃O₂ on InGaAs₂", "family": "amorphous insulators on silicon, germanium and other cubic channels", "design": {"channel": "InGaAs2", "host": "Ti", "guest": "Hf", "share": 0.3, "nitrogen": 0}, "what": "one cell of amorphous Ti₀.₇Hf₀.₃O₂", "formula": "Hf10Ti24O68", "method": "Quenched from the melt with the learned potential PET-MAD, which also gave the vibrations, and relaxed with its cell in r²SCAN (our DFT code). The gap with vibrations is from one snapshot, so its difference from the gap at rest is noisy. A gap is at Γ. It passes over one filled level for every 20 anions, and up to as many empty ones that are spread over fewer than ten atoms. The number of empty levels that are passed over is 1 in r²SCAN, 0 in HSE06, and in dielectric-dependent PBE0 1 at rest and 1 in the snapshot. So those four gaps may not all end on the same level. With no empty level passed over in each, and the same filled ones, the gaps would be 3.32, 4.52, 4.88 and 4.63 eV. Our DFT code is version 0.2.0, and VASP is version 6.6.1, in our patched build r10. PET-MAD gives forces in two ways, as the gradient of its energy and by a quicker direct prediction, which needn't agree with it. This cell was quenched with the gradient, and the glasses in the method's own check against measurements with the direct forces. The optical permittivity is from r²SCAN in VASP.", "check_against_measurements": {"summary": "This method failed its check, against internal photoemission from one group on 12 channels and photoemission from seven groups on silicon. Between channels, a change in the insulator's conduction edge over the channel's valence edge was 0.68 eV off (root mean square), where 0.5 was allowed and predicting no change gives 0.70. A change of insulator was 0.69 eV off for electrons, against 0.64, and 0.87 for holes, against 0.92. Without silica, both were about twice as far off as predicting no change. Against internal photoemission, the conduction edges of insulators other than silica lay 0.5 eV too low on silicon, on average, and 0.5 eV too high on germanium. Barriers for holes were 0.7 eV too high on average, and Al₂O₃'s and HfO₂'s on silicon 0.9 to 2.3 eV too high. Nine of the alloy channels weren't compared, SiGe among them. The channel's gap, which the barrier for electrons subtracts, is unchecked, as are the density, the permittivity and the bonds.", "properties": {}}, "caveats": ["By our own rule, a cell is partly crystallised if its cations' strongest Bragg peak is over half a perfect crystal's. Glassy ones have 0.15 to 0.4 of it, and some lie between.", "The hybrid's gaps of these glasses can miss those of real films by about 2 eV either way. Silica's is 9.9 eV against a measured 8.9 (Afanas'ev and Stesmans, 2000)."], "quench_ps": 14.7, "partly_crystallised": false, "density_g_cm3": 5.146, "optical_permittivity_zz": 4.807, "gap_ev": {"r2scan": 3.387, "hse06": 4.518, "dielectric_dependent_pbe0": 4.946, "dielectric_dependent_pbe0_with_vibrations": 4.702}, "cations": {"Hf": {"anions_around": 6.2, "median_bond_angstrom": 2.1}, "Ti": {"anions_around": 5.292, "median_bond_angstrom": 1.914}}, "largest_force_left_ev_angstrom": 0.019, "structure_from_learned_potential": {"lattice_angstrom": [[10.931, 0.0, 0.0], [0.0, 10.931, 0.0], [0.0, 0.0, 10.931]], "sites_fractional": [["O", 0.2701, 0.2397, 0.7836], ["O", 0.5771, 0.5592, 0.7748], ["O", 0.8657, 0.6046, 0.074], ["O", 0.0103, 0.5425, 0.2709], ["Ti", 0.0473, 0.5311, 0.9005], ["O", 0.5408, 0.2221, 0.7368], ["O", 0.0935, 0.5174, 0.7266], ["O", 0.9268, 0.2628, 0.0802], ["O", 0.7324, 0.495, 0.254], ["Ti", 0.3194, 0.0348, 0.074], ["Hf", 0.7647, 0.544, 0.8305], ["Hf", 0.0665, 0.4323, 0.4041], ["O", 0.4903, 0.4685, 0.307], ["O", 0.9499, 0.082, 0.5247], ["Hf", 0.7449, 0.7749, 0.6013], ["O", 0.6259, 0.4838, 0.5057], ["O", 0.194, 0.1465, 0.0415], ["Hf", 0.325, 0.2982, 0.5076], ["Ti", 0.1074, 0.939, 0.2519], ["O", 0.3618, 0.1342, 0.5752], ["O", 0.3762, 0.2391, 0.339], ["O", 0.0244, 0.9023, 0.3879], ["O", 0.5664, 0.7599, 0.6031], ["O", 0.7566, 0.2963, 0.4496], ["Ti", 0.0444, 0.9196, 0.5515], ["O", 0.1026, 0.6144, 0.0369], ["Ti", 0.6414, 0.394, 0.3377], ["Ti", 0.7665, 0.4181, 0.5764], ["O", 0.7478, 0.3731, 0.7312], ["O", 0.4101, 0.4479, 0.9152], ["O", 0.2902, 0.8961, 0.9978], ["O", 0.8743, 0.8015, 0.2061], ["O", 0.7551, 0.1156, 0.6423], ["O", 0.2492, 0.4276, 0.378], ["Ti", 0.0712, 0.2194, 0.1559], ["Hf", 0.4889, 0.5747, 0.6115], ["O", 0.9316, 0.4504, 0.5351], ["Hf", 0.3782, 0.8296, 0.5558], ["Ti", 0.3349, 0.404, 0.2365], ["Ti", 0.4879, 0.5923, 0.9301], ["Ti", 0.2669, 0.7102, 0.1048], ["O", 0.5851, 0.1165, 0.4164], ["Ti", 0.8231, 0.2915, 0.9596], ["O", 0.7041, 0.924, 0.0372], ["O", 0.7739, 0.8384, 0.7783], ["Ti", 0.9898, 0.6592, 0.1639], ["Ti", 0.3143, 0.7899, 0.8285], ["Ti", 0.7035, 0.5624, 0.099], ["Ti", 0.7523, 0.8211, 0.335], ["O", 0.3117, 0.5711, 0.1928], ["O", 0.048, 0.2704, 0.3082], ["O", 0.8444, 0.1599, 0.8526], ["O", 0.9438, 0.8977, 0.9881], ["O", 0.7345, 0.9189, 0.4868], ["O", 0.6867, 0.6723, 0.9456], ["O", 0.3829, 0.7816, 0.1994], ["O", 0.5857, 0.003, 0.8178], ["O", 0.6637, 0.2061, 0.9705], ["O", 0.6161, 0.741, 0.281], ["O", 0.1485, 0.7849, 0.8221], ["O", 0.1252, 0.7866, 0.1816], ["O", 0.0068, 0.2611, 0.7258], ["Ti", 0.9224, 0.1238, 0.6905], ["Hf", 0.7642, 0.0994, 0.4414], ["O", 0.1496, 0.3955, 0.9033], ["Ti", 0.9923, 0.6016, 0.6124], ["O", 0.2037, 0.349, 0.137], ["O", 0.706, 0.4361, 0.9899], ["O", 0.0132, 0.9886, 0.7279], ["O", 0.4951, 0.7823, 0.8864], ["O", 0.7802, 0.0044, 0.2763], ["O", 0.4145, 0.6708, 0.445], ["O", 0.2514, 0.0191, 0.2419], ["O", 0.5333, 0.5928, 0.0975], ["O", 0.4776, 0.0639, 0.1728], ["O", 0.9587, 0.7839, 0.6217], ["O", 0.1995, 0.8819, 0.552], ["O", 0.3649, 0.9246, 0.727], ["O", 0.4081, 0.1374, 0.9535], ["O", 0.4321, 0.3177, 0.1096], ["Hf", 0.9732, 0.8321, 0.8256], ["Ti", 0.6455, 0.8494, 0.8983], ["O", 0.3519, 0.6873, 0.6925], ["O", 0.3944, 0.4241, 0.6089], ["O", 0.1532, 0.3273, 0.5581], ["O", 0.8078, 0.7085, 0.4361], ["Ti", 0.6688, 0.1433, 0.794], ["O", 0.4233, 0.9319, 0.4176], ["Ti", 0.5524, 0.2032, 0.1], ["Ti", 0.4646, 0.6592, 0.2798], ["Ti", 0.1421, 0.3439, 0.7285], ["Hf", 0.4024, 0.1066, 0.7525], ["O", 0.9113, 0.4292, 0.8961], ["O", 0.0051, 0.0467, 0.1726], ["O", 0.9317, 0.6485, 0.8302], ["O", 0.3246, 0.6601, 0.9522], ["Hf", 0.3023, 0.306, 0.9684], ["O", 0.0964, 0.6032, 0.4966], ["O", 0.795, 0.5933, 0.6491], ["Ti", 0.4452, 0.0777, 0.3465], ["Ti", 0.8504, 0.9455, 0.1192], ["O", 0.6395, 0.2649, 0.2229]]}, "structure_after_r2scan": {"lattice_angstrom": [[11.016, 0.136, -0.129], [0.136, 10.744, -0.177], [-0.129, -0.177, 10.97]], "sites_fractional": [["O", 0.2643, 0.2343, 0.7904], ["O", 0.5736, 0.5626, 0.782], ["O", 0.8984, 0.5682, 0.0573], ["O", 0.0219, 0.5559, 0.28], ["Ti", 0.0298, 0.5245, 0.9199], ["O", 0.5343, 0.2314, 0.746], ["O", 0.0918, 0.5131, 0.745], ["O", 0.9284, 0.267, 0.0845], ["O", 0.738, 0.5019, 0.2414], ["Ti", 0.3179, 0.0275, 0.0804], ["Hf", 0.7631, 0.5453, 0.8245], ["Hf", 0.0757, 0.4423, 0.4123], ["O", 0.4955, 0.47, 0.2976], ["O", 0.9436, 0.0738, 0.5239], ["Hf", 0.7437, 0.7817, 0.6006], ["O", 0.632, 0.496, 0.4923], ["O", 0.1909, 0.1395, 0.0466], ["Hf", 0.3288, 0.298, 0.5113], ["Ti", 0.1106, 0.9407, 0.2642], ["O", 0.3656, 0.1327, 0.5791], ["O", 0.3726, 0.2381, 0.3407], ["O", 0.0142, 0.8894, 0.385], ["O", 0.5674, 0.7652, 0.6064], ["O", 0.7607, 0.2991, 0.4368], ["Ti", 0.039, 0.9152, 0.5483], ["O", 0.1136, 0.6169, 0.0386], ["Ti", 0.6496, 0.4006, 0.3247], ["Ti", 0.7696, 0.4246, 0.5648], ["O", 0.7381, 0.3785, 0.7118], ["O", 0.4031, 0.431, 0.9176], ["O", 0.2845, 0.8849, 0.0032], ["O", 0.8551, 0.7795, 0.1906], ["O", 0.7488, 0.1201, 0.6369], ["O", 0.2559, 0.4364, 0.3849], ["Ti", 0.0705, 0.2192, 0.1636], ["Hf", 0.4966, 0.5784, 0.6081], ["O", 0.9362, 0.457, 0.5354], ["Hf", 0.375, 0.8347, 0.5558], ["Ti", 0.3347, 0.4039, 0.2417], ["Ti", 0.4791, 0.5728, 0.929], ["Ti", 0.2666, 0.7132, 0.0994], ["O", 0.5844, 0.1203, 0.409], ["Ti", 0.8187, 0.2941, 0.9654], ["O", 0.704, 0.9423, 0.0362], ["O", 0.7759, 0.8462, 0.7769], ["Ti", 0.9949, 0.6584, 0.1622], ["Ti", 0.3138, 0.7887, 0.8261], ["Ti", 0.7126, 0.5771, 0.0907], ["Ti", 0.7512, 0.8141, 0.3346], ["O", 0.3176, 0.5692, 0.1851], ["O", 0.0528, 0.275, 0.3161], ["O", 0.8408, 0.1652, 0.8498], ["O", 0.9465, 0.8915, 0.9942], ["O", 0.7279, 0.9192, 0.4815], ["O", 0.714, 0.6877, 0.951], ["O", 0.3778, 0.7838, 0.204], ["O", 0.5838, 0.0071, 0.8088], ["O", 0.6595, 0.2097, 0.9679], ["O", 0.6113, 0.7402, 0.284], ["O", 0.1497, 0.7891, 0.8145], ["O", 0.1246, 0.7907, 0.1825], ["O", 0.999, 0.2631, 0.7089], ["Ti", 0.9152, 0.1242, 0.6905], ["Hf", 0.7614, 0.0999, 0.4392], ["O", 0.1333, 0.3828, 0.9156], ["Ti", 0.9946, 0.601, 0.6276], ["O", 0.2006, 0.3474, 0.1459], ["O", 0.7032, 0.4456, 0.9828], ["O", 0.0098, 0.9899, 0.7299], ["O", 0.5001, 0.7895, 0.8912], ["O", 0.7875, 0.9986, 0.2774], ["O", 0.4141, 0.6714, 0.4451], ["O", 0.2546, 0.0204, 0.2483], ["O", 0.543, 0.5963, 0.0882], ["O", 0.4769, 0.0569, 0.1726], ["O", 0.9551, 0.7839, 0.6231], ["O", 0.1978, 0.892, 0.5414], ["O", 0.3596, 0.9248, 0.7297], ["O", 0.4026, 0.1264, 0.9578], ["O", 0.427, 0.3097, 0.1135], ["Hf", 0.9731, 0.8351, 0.8265], ["Ti", 0.6461, 0.8532, 0.8972], ["O", 0.3554, 0.6873, 0.6884], ["O", 0.4173, 0.4206, 0.6028], ["O", 0.162, 0.3377, 0.5668], ["O", 0.8076, 0.7043, 0.4357], ["Ti", 0.6653, 0.1486, 0.7897], ["O", 0.4284, 0.9309, 0.4216], ["Ti", 0.55, 0.1946, 0.0953], ["Ti", 0.4628, 0.6595, 0.2813], ["Ti", 0.1354, 0.3409, 0.7352], ["Hf", 0.4042, 0.1069, 0.7559], ["O", 0.8986, 0.4149, 0.8793], ["O", 0.0077, 0.0444, 0.1814], ["O", 0.9338, 0.6476, 0.8286], ["O", 0.3276, 0.6571, 0.946], ["Hf", 0.2904, 0.2957, 0.977], ["O", 0.1054, 0.6056, 0.5209], ["O", 0.7911, 0.5993, 0.6496], ["Ti", 0.4437, 0.0741, 0.3442], ["Ti", 0.8474, 0.9395, 0.1207], ["O", 0.6416, 0.2635, 0.214]]}, "run_times": ["r²SCAN and HSE06 on the channel's crystal in our DFT code (8 atoms): 279 s on 16 vCPUs (AMD EPYC).", "melt and quench of the insulator on the channel with PET-MAD, 10 runs (241 atoms): 1,043 to 1,632 s each on 16 vCPUs (AMD EPYC).", "r²SCAN relaxation of the stack in our DFT code, 10 runs (241 atoms): 284 to 987 s each on 16 vCPUs (AMD EPYC, Intel Xeon).", "melt, quench and vibrations of the glass with PET-MAD, on its energy's gradient, 6 runs (102 atoms): 4,078 to 4,319 s each on 4 vCPUs (AMD EPYC).", "r²SCAN relaxation of the glass in our DFT code, 6 runs (102 atoms): 180 to 432 s each on 16 vCPUs (AMD EPYC).", "levels of the glass in our DFT code, once with HSE06 and twice with dielectric-dependent PBE0, 6 runs (102 atoms): 377 to 1,117 s each on 16 vCPUs (AMD EPYC, Intel Xeon)."]}